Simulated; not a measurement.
{"formula": "La8As3P4", "space_group": "C2/m", "property": "magnetic ground state among collinear orders", "method": {"name": "r²SCAN+rVV10", "program": "dft", "known_error": "On metals with no moment on V to Ni or in an f shell in our tests, it told rightly whether a magnet has a net moment or is an antiferromagnet in 4 of 7, gave moments to 7 of 18 that have no magnetic order, and made weak magnets' moments several times too large. Its competing phases and elements may have used any of our builds. Put on one zero, their energies agreed within 0.13 meV per atom in nine of ten, but about one magnetic run in fifty ended in another state."}, "notes": ["The moments are spins alone, and a site's is that within a sphere whose radius is about 0.4 of its atom's shortest bond.", "A label such as La2 counts that element's sites, in the structure's order."], "caution": "Some of these results are doubtful; see the notes after them.", "values": {"magnetic_order": "ferromagnetic", "kind_of_order_is_decided_in_this_method": false, "net_moment_μB_per_formula_unit": 1.29, "magnetisation_T": 0.034, "site_moments_μB": {"La2": 0.04, "La3": 0.04, "La4": 0.04}, "spin_polarisation_at_fermi_level_percent": -2, "list_of_orders": [{"order": "parallel spins", "energy_meV_per_magnetic_atom": 0}, {"order": "no moments", "energy_meV_per_magnetic_atom": 23}]}, "structure": {"cell": {"a": 12.138, "b": 12.141, "c": 8.574, "beta": 134.9}, "sites": [["La", "4g", 0, 0.2517, 0], ["La", "4h", 0, 0.2566, 0.5], ["La", "4i", 0.2584, 0, 0.5043], ["La", "4i", 0.2591, 0, 0.014], ["As", "2a", 0, 0, 0], ["As", "4e", 0.25, 0.25, 0], ["P", "2b", 0, 0.5, 0], ["P", "2d", 0, 0.5, 0.5], ["P", "4f", 0.25, 0.25, 0.5]], "relaxed_in": "r²SCAN+rVV10", "starting_structure": "a calculated one from the Alexandria database"}, "ground_state": {"method": "r²SCAN+rVV10", "program": "dft", "energy_above_hull_meV_per_atom": 20}, "notes_on_the_results": {"notes": ["By their coarse meshes of k-points, the list's energies can be several meV off.", "The polarisation is averaged over about 0.1 eV, and is negative since it favours the minority spin.", "The magnetic order is undecided, since a rougher run with opposed spins, which are slight within the atomic spheres, ended near or below parallel spins and wasn't followed up. The values are for the lowest of the other states. DFT often gives a metal weak moments that the real one lacks, so this one's may not be real.", "No state is clearly lower than this one, of those found from seven collinear starts. The list's distances and energies, per magnetic atom, are from rougher runs with fewer k-points, on the structure relaxed from parallel spins. With the two compared states relaxed and with the full k-points, the best other state lies 18.4 meV per magnetic atom higher. Most of the moment lies outside the spheres of the atoms that count as magnetic, so these energies aren't couplings between those atoms' spins. One rougher run, whose opposed spins are slight within the atomic spheres, ended 1.2 meV per magnetic atom above parallel spins, and isn't counted among the other states. So parallel spins may lead by less or not at all. The atoms that count as magnetic here are 3/4 of the La."]}}